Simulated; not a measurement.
{"formula": "Ti5NbPt6", "space_group": "Cmmm", "property": "magnetic ground state among collinear orders", "method": {"name": "r²SCAN", "program": "dft", "known_error": "On metals with no moment on V to Ni or in an f shell in our tests, it told rightly whether a magnet has a net moment or is an antiferromagnet in 4 of 7, gave moments to 7 of 18 that have no magnetic order, and made weak magnets' moments several times too large. Its competing phases and elements may have used any of our builds. Put on one zero, their energies agreed within 0.13 meV per atom in nine of ten, but about one magnetic run in fifty ended in another state."}, "notes": ["The moments are spins alone, and a site's is that within a sphere whose radius is about 0.4 of its atom's shortest bond.", "A label such as Ti1 counts that element's sites, in the structure's order.", "The values with spin–orbit coupling rest on a further run, with no atom moved and the spins started along c. All the others leave it out.", "The polarisation is averaged over about 0.1 eV.", "r²SCAN can give a metal moments that are too large, or that the real one lacks, and can choose the wrong order."], "caution": "Some of these results are doubtful; see the notes after them.", "values": {"magnetic_order": "ferromagnetic", "kind_of_order_is_decided_in_this_method": false, "net_moment_μB_per_formula_unit": 1.54, "magnetisation_T": 0.097, "site_moments_μB": {"Ti1": 0.6, "Ti2": 0.58, "Ti3": -0.22}, "spin_polarisation_at_fermi_level_percent": 10, "with_spin_orbit": {"sizes_of_spin_moments_μB": {"Ti": {"from": 0.05, "to": 0.61}}, "net_spin_moment_μB_per_formula_unit": 2.2}, "without_it_on_the_same_k_points": {"sizes_of_spin_moments_μB": {"Ti": {"from": 0.17, "to": 0.6}}, "net_spin_moment_μB_per_formula_unit": 1.69}, "list_of_orders": [{"order": "parallel spins", "energy_meV_per_magnetic_atom": 0}, {"order": "spins opposed in none of the Ti1–Ti2 pairs at 2.80 Å, none of the Ti2–Ti2 pairs at 2.81 Å, all of the Ti3–Ti3 pairs at 2.84 Å, half of the Ti2–Ti3 pairs at 3.93 Å and none of the Ti1–Ti2 pairs at 3.97 Å", "energy_meV_per_magnetic_atom": 1.1}, {"order": "spins opposed in none of the Ti1–Ti2 pairs at 2.80 Å, none of the Ti2–Ti2 pairs at 2.81 Å, none of the Ti3–Ti3 pairs at 2.84 Å, half of the Ti2–Ti3 pairs at 3.93 Å and none of the Ti1–Ti2 pairs at 3.97 Å", "energy_meV_per_magnetic_atom": 1.2}, {"order": "spins opposed in all of the Ti1–Ti2 pairs at 2.80 Å, none of the Ti2–Ti2 pairs at 2.81 Å, all of the Ti3–Ti3 pairs at 2.84 Å, half of the Ti2–Ti3 pairs at 3.93 Å and all of the Ti1–Ti2 pairs at 3.97 Å (0.2 to 0.5 μB on Ti)", "energy_meV_per_magnetic_atom": 40}]}, "structure": {"cell": {"a": 3.969, "b": 11.909, "c": 7.854}, "sites": [["Ti", "2a", 0, 0, 0], ["Ti", "4i", 0, 0.3336, 0], ["Ti", "4j", 0, 0.3352, 0.5], ["Nb", "2d", 0, 0, 0.5], ["Pt", "4l", 0, 0.5, 0.2446], ["Pt", "8n", 0, 0.1674, 0.2478]], "relaxed_in": "r²SCAN", "starting_structure": "a calculated one from the Alexandria database"}, "ground_state": {"method": "r²SCAN", "program": "dft", "energy_above_hull_meV_per_atom": 29}, "notes_on_the_results": {"notes": ["By their coarse meshes of k-points, the list's energies can be several meV off.", "The magnetic order is undecided, since the lowest states are too close to rank with confidence. One of them has opposed spins and no net moment, and the values are for another.", "This is the lowest state found from 27 collinear starts. The list's distances and energies, per magnetic atom, are from rougher runs with fewer k-points, on the structure relaxed from parallel spins. With the full k-points, and relaxed only where that promised a gain, the best other state lies 0.2 meV per magnetic atom higher. The list leaves out further states, from +12.1 up. The atoms that count as magnetic here are 3/5 of the Ti."]}}